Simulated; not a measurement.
{"formula": "Na2ZnCoF6", "space_group": "P2_1/c", "property": "effective masses", "method": {"name": "r²SCAN+U without spin–orbit coupling or phonons, as the bare bands' conductivity masses, averaged over each edge's carriers at 300 K", "program": "The DFT code and BoltzTraP2 26.3.1"}, "notes": ["A carrier's mass is the harmonic mean over directions.", "The distance to the next band is the least at one k-point, among the states within 0.1 eV of the edge.", "The masses are averaged over magnetic domains.", "The moments are held in their order, which a real crystal may have lost at 300 K. Another order, even of nearly the same energy, can halve or double a heavy mass.", "Values are capped at 50 mₑ. A heavier mass is only rough, and the interpolation's noise can make it far too light.", "These masses can depend strongly on the U, and with the same U two codes differed by a quarter in one of our tests. Real carriers in such a crystal may hop as small polarons, which are left out.", "The remaining notes are on the crystal's structure and ground state.", "In our tests on five chlorides and bromides, the gap in r²SCAN with a U was up to 1.5 eV too narrow. We have tested no fluoride, whose gap may be several eV too narrow.", "r²SCAN+U can choose the wrong magnetic order, or give one to a crystal that really has none."], "caution": "Some of these results are doubtful; see the notes after them.", "values": {"electron_mass_mₑ": "over 50", "electron_masses_by_direction_mₑ": {"at 14° from the normal to the ab plane": "over 50", "along b": "over 50", "at 14° from a": "over 50"}, "electron_density_of_states_mass_mₑ": 42, "effective_density_of_conduction_states_at_300_K_per_cm3": 6.8e+21, "distance_to_the_next_conduction_band_of_its_spin_eV": 0.0, "hole_mass_mₑ": 26, "hole_masses_by_direction_mₑ": {"at 7° from the normal to the ab plane": 18, "along b": 31, "at 7° from a": 36}, "hole_density_of_states_mass_mₑ": 12, "effective_density_of_valence_states_at_300_K_per_cm3": 1.1e+21, "distance_to_the_next_valence_band_of_its_spin_eV": 0.0}, "structure": {"cell": {"a": 5.377, "b": 5.597, "c": 9.4, "beta": 124.73}, "sites": [["Na", "4e", 0.2314, 0.0618, 0.7502], ["Zn", "2a", 0, 0, 0], ["Co", "2d", 0.5, 0, 0.5], ["F", "4e", 0.1351, 0.2008, 0.4402], ["F", "4e", 0.246, 0.6997, 0.4434], ["F", "4e", 0.3601, 0.0428, 0.2489]], "relaxed_in": "r²SCAN+U (U = 2.3 eV on Co)", "starting_structure": "a calculated one from the Alexandria database"}, "ground_state": {"method": "r²SCAN+U", "program": "dft", "energy_above_hull_meV_per_atom": 1, "magnetic_order": "antiferromagnetic"}, "notes_on_the_results": {"notes": ["Electrons: 1200 mₑ at 14° from the normal to the ab plane, 4000 along b and 4700 at 14° from a, with a harmonic mean of 2300. Their density-of-states mass, with all bands and valleys, is 41.7 mₑ. At the edge's own wavevector, the next band of its spin lies 0.01 eV higher. Among the states within 0.1 eV of the edge, that vertical distance falls to zero.", "The magnetic cell is twice as large as the crystal's primitive cell. That folds the bands, so the next band can be the same one, brought from another wavevector."], "on_the_method": {"known_error": "We have no test on magnets or on bands as narrow as its electrons' and holes', whose masses depend strongly on the functional and the U, and whose real carriers often hop as small polarons."}}, "run_times": {"this_property": ["r²SCAN+U single point with band energies, 7 runs (40 atoms, 96 k-points, spin-polarised): from 78 s (bands at 68 k-points) to 4.1 min (bands at 160 k-points) on 16 vCPUs (Intel Xeon), summing to 19 min.", "BoltzTraP2, band interpolation and Boltzmann transport (40 atoms, 16 bands, 264 irreducible k-points): 10 s on 4 vCPUs (AMD EPYC).", "Together these used 4.9 vCPU-hours."]}}